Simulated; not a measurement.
{"formula": "Ti2FeB2", "space_group": "P4/mbm", "property": "orbital make-up of the electronic states", "method": {"name": "r²SCAN, with Löwdin's projections of the states", "program": "our DFT code", "known_error": "In our tests on 61 crystals, our DFT code and VASP agreed within 0.05 eV on a centre and 1 point on a share nine times in ten, but another choice of orbitals often changes a share by 10 to 60% of itself, and typically moves a centre by 0.1 eV, or by 0.3 for an early metal's d and 0.7 for a metal's p."}, "notes": ["Our DFT code projects the states on free atoms' orbitals, made orthogonal by Löwdin's method, and our own script averages over energy, so counts and shares are approximate.", "A shell's centre is the mean energy of the middle 80% of its filled states, over all its element's atoms, and its marks are the means around their 10% and 90% points. Its count includes its share of the bonds, so a formally empty shell has one too.", "Energies are from the Fermi level, and states are counted down to −12 eV, or −17 for Ti 3d and B 2p. A shell may have gaps between its marks, so its centre is a mean and needn't be a level. Weight in a distant band can pull a mark far out, and the centre too.", "Densities of states are of both spins, and are converged to about 5%, except beside narrow peaks and in dips. Those at the Fermi level are averaged over about 0.1 eV, so beside a steep edge they take in its tail.", "The rest of the states lies in shells that aren't named, such as most elements' outer s, or in no orbital, as between the atoms. Most metals' empty p shells aren't projected on, so their neighbours' counts and shares take in part of that weight.", "The remaining notes are on the crystal's structure and ground state.", "r²SCAN puts the magnetic metals Cr, Fe and Co too low in energy beside many of their compounds, so one that has been made can seem unstable, most of all where that element is among its competing phases.", "r²SCAN can give a metal moments that are too large, or that the real one lacks, and can choose the wrong order."], "structure": {"cell": {"a": 5.678, "c": 3.18}, "sites": [["Ti", "4g", 0.18, 0.68, 0], ["Fe", "2b", 0, 0, 0.5], ["B", "4h", 0.3886, 0.8886, 0.5]], "relaxed_in": "r²SCAN", "starting_structure": "a calculated one from the Alexandria database"}, "values": {"filled_shells": {"Ti 3d": {"electrons_per_atom": 2.8, "centre_eV": -2.39, "lower_mark_eV": -5.9, "upper_mark_eV": -0.7}, "Fe 3d": {"electrons_per_atom": 6.8, "centre_eV": -1.94, "lower_mark_eV": -3.6, "upper_mark_eV": -0.8}, "B 2p": {"electrons_per_atom": 2.7, "centre_eV": -3.31, "lower_mark_eV": -6.7, "upper_mark_eV": -1.3}}, "states_at_the_fermi_level_per_eV_per_atom": 0.38, "mean_states_per_eV_per_atom_in_ranges_from_the_fermi_level": {"−1.5 to 0 eV": 0.64, "−0.3 to 0 eV": 0.42, "0 to 0.3 eV": 0.25, "0 to 1.5 eV": 0.55}, "shares_at_the_fermi_level_percent": {"Ti 3d": 52, "Fe 3d": 30, "B 2p": 11, "the rest": 6}, "states_at_the_fermi_level_per_eV_per_atom_of_its_element": {"Ti 3d": 0.5, "Fe 3d": 0.58, "B 2p": 0.1}}, "ground_state": {"method": "r²SCAN", "program": "our DFT code", "energy_above_hull_meV_per_atom": 16, "magnetic_order": "antiferromagnetic"}, "notes_on_the_results": {"notes": ["Within 1.5 eV of the Fermi level the density of states, per eV and atom and averaged over about 0.1 eV, is highest (1.23) at the lower end of that range. Within 1.5 eV of the Fermi level it is lowest (0.19) at +0.25 eV."]}, "run_times": {"this_property": ["Our DFT code, r²SCAN single point with density of states (20 atoms, 275 k-points, 1,344-point k-mesh for the density of states, spin-polarised): 73 s on 16 vCPUs (AMD EPYC)."]}}